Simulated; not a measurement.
{"formula": "Pd2Pt2Au3", "space_group": "C2/m", "property": "electric field gradients and quadrupole couplings", "method": {"name": "r²SCAN", "program": "our DFT code", "known_error": "These runs use's own PAW data, which differ from the ground state's."}, "notes": ["The gradients are for atoms at rest. Vzz is the tensor's principal value of largest size. A coupling is the size of eQVzz/h, for the isotope's tabulated quadrupole moment Q (Stone, IAEA, INDC(NDS)-0833, 2021). A site's number counts its element's sites in the structure's order.", "Spin–orbit coupling is left out, which can move the gradients at and beside Pt and Au. In our tests it moved some heavy elements' by next to nothing, and Bi's in Bi₂Se₃ by over half.", "We haven't compared a gradient at Pt with measurement, so the known error doesn't cover it."], "caution": "Some of these results are doubtful; see the notes after them.", "structure": {"cell": {"a": 12.452, "b": 2.819, "c": 6.928, "beta": 112.11}, "sites": [["Pd", "4i", 0.1426, 0, 0.4319], ["Pt", "4i", 0.4329, 0, 0.2922], ["Au", "2a", 0, 0, 0], ["Au", "4i", 0.2824, 0, 0.8499]], "relaxed_in": "r²SCAN", "starting_structure": "a calculated one from the Alexandria database"}, "values": {"sites": {"Pd": {"Vzz_1e21_V_per_m2": -1.84, "asymmetry": 0.23, "isotope": "105Pd", "quadrupole_coupling_size_MHz": 29.4, "highest_NQR_line_MHz": 8.72}, "Pt": {"Vzz_1e21_V_per_m2": 4.0, "asymmetry": 0.9}, "Au1": {"Vzz_1e21_V_per_m2": -4.05, "asymmetry": 0.88, "Vzz_axis": "at 90° to its shortest bond (to Au)", "isotope": "197Au", "quadrupole_coupling_size_MHz": 53.6, "highest_NQR_line_MHz": 30.0}, "Au2": {"Vzz_1e21_V_per_m2": -1.07, "asymmetry": 0.69, "Vzz_axis": "at 23° to its shortest bond (to Pd)", "isotope": "197Au", "quadrupole_coupling_size_MHz": 14.2, "highest_NQR_line_MHz": 7.61}}}, "ground_state": {"method": "r²SCAN", "program": "our DFT code", "energy_above_hull_meV_per_atom": 69, "magnetic_order": "none"}, "notes_on_the_results": {"notes": ["By Löwdin's projections in our DFT code, Au1's d orbitals hold 9.71 electrons, and dxy + dx²−y² − (dxz + dyz)/2 − dz² is +0.03, with z along the axis of Vzz; Au2's d orbitals hold 9.73 electrons, and dxy + dx²−y² − (dxz + dyz)/2 − dz² is +0.01, with z along the axis of Vzz. These counts move charge from anions to cations, so they compare only between sites with like neighbours, and to about 0.03 electron. A positive imbalance makes Vzz more positive, but uneven p orbitals, which aren't counted, often outweigh it.", "The gradient at Pd and Pt is what is left of large parts that cancel. In our repeats of gradients over 0.3 × 10²¹ V/m² that passed our other checks, our DFT code's and VASP's sizes differed by over a quarter at 3 of 36 sites of Pd.", "The gradient at Au1 and Au2 is less sure than the known error says. Those of linear gold(I) were 11 to 38% too small, and those of square-planar gold(III) up to 1.9 mm/s off, most of all where the measured one is near zero.", "At Pd and Pt, a coarser mesh of k-points may change the gradient by up to a quarter, or by 0.04 × 10²¹ V/m² where it is small.", "Where the asymmetry is near 1, Vzz's sign and axis say little."]}, "run_times": {"this_property": ["Our DFT code, r²SCAN single point with electric field gradients (7 atoms, 3,600 k-points): 34 s on 16 vCPUs (Intel Xeon).", "Our DFT code, r²SCAN single point with electric field gradients on a coarser k-mesh as a check (7 atoms, 1,728 k-points): 65 s on 4 vCPUs (Intel Xeon).", "Our DFT code, r²SCAN single point (7 atoms, 875 k-points): 11 s on 16 vCPUs (AMD EPYC).", "Together these used 16 vCPU-minutes."]}}